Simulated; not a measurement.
{"formula": "HfH2Se", "space_group": "R3m", "property": "elastic stiffness", "method": {"name": "r²SCAN, from the stresses under strains of about 1% with the atoms relaxed, at 0 K", "program": "dft", "known_error": "In our tests of r²SCAN on semiconductors and insulators without moments, the bulk modulus was typically 6% from the measured one (167 crystals), and the shear modulus 4%, mostly too high (57)."}, "notes": ["The constants are the independent ones, in Voigt's notation, with x along a and y in the plane of a and b.", "The first three moduli are a polycrystal's, as Hill's means of Reuss's and Voigt's bounds, and they give the sound speeds and the Debye temperature. The hydrostatic bulk modulus is a single crystal's, in the limit of zero pressure. The minimum conductivity is Cahill's estimate of what vibrations alone would carry in the same solid fully disordered, at high temperature, and isn't the crystal's.", "An elastically stable crystal can still have unstable vibrations.", "The values leave out spin–orbit coupling.", "The remaining notes are on the crystal's structure and ground state.", "With spin–orbit coupling a gap in r²SCAN is usually too narrow, so it needn't be nearer the real one than the gap without."], "structure": {"cell": {"a": 3.474, "c": 13.732}, "sites": [["Hf", "3a", 0, 0, 0], ["H", "3a", 0, 0, 0.3126], ["H", "3a", 0, 0, 0.6118], ["Se", "3a", 0, 0, 0.7974]], "relaxed_in": "r²SCAN", "starting_structure": "a calculated one from the Open Quantum Materials Database"}, "values": {"bulk_modulus_GPa": 114, "shear_modulus_GPa": 76.1, "young_modulus_GPa": 187, "poisson_ratio": 0.23, "elastically_stable": true, "elastic_constants_GPa": {"C11": 244, "C12": 70.3, "C13": 39.1, "C33": 240, "C44": 58.1, "C14": 11.6}, "density_g_per_cm3": 9.0, "hydrostatic_bulk_modulus_GPa": 113, "bulk_modulus_bounds_GPa": [113, 114], "shear_modulus_bounds_GPa": [73.1, 79.2], "universal_anisotropy_index": 0.42, "bulk_over_shear_modulus": 1.49, "young_moduli_along_x_y_z_GPa": [217, 217, 230], "linear_compressibilities_along_x_y_z_per_TPa": [2.78, 2.78, 3.26], "longitudinal_sound_speed_km_per_s": 4.89, "transverse_sound_speed_km_per_s": 2.91, "mean_sound_speed_km_per_s": 3.22, "debye_temperature_K": 419, "minimum_lattice_thermal_conductivity_W_per_m_K": 1.1}, "ground_state": {"method": "r²SCAN", "program": "dft", "energy_above_hull_meV_per_atom": 0, "magnetic_order": "none"}, "notes_on_the_results": {"notes": ["The remaining notes are on the crystal's structure and ground state.", "At its size, the gap in r²SCAN is typically 20 to 40% too narrow, by our tests, and can be under half the real one."]}, "run_times": {"this_property": ["r²SCAN relaxation in a fixed cell for the elastic constants, 4 runs (4 atoms, 1,323 k-points, 4 steps): 14 to 21 s each on 16 vCPUs (Intel Xeon), summing to 68 s.", "r²SCAN relaxation in a fixed cell for the elastic constants (4 atoms, 1,323 k-points, 2 steps): 18 s on 4 vCPUs (Intel Xeon).", "Together these used 19 vCPU-minutes."]}}